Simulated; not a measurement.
{"formula": "Sc2Pt4InGe", "space_group": "Amm2", "property": "relaxed structure and formation energy", "method": {"name": "r²SCAN", "program": "our DFT code", "known_error": "On alloys and other crystals with few anions or none in our tests, it missed measured formation enthalpies by 0.05 eV per atom and volumes by 1.5% on average. Its competing phases and elements may have used any of our builds. Put on one zero, their energies agreed within 0.13 meV per atom in nine of ten, but about one magnetic run in fifty ended in another state."}, "notes": ["The values with spin–orbit coupling rest on a further run, with no atom moved. All the others leave it out. In our tests on six compounds, our DFT code and VASP differed by 0.01 eV per atom on average in the coupling's effect on the formation energy.", "The hull is built from a list of measured and predicted phases of these elements, in the same method. Most of those were relaxed by a learned potential and then loosely by DFT, which in a few left the potential's cell as it was.", "In our tests the cohesive energies of 22 transition metals missed by 0.4 eV per atom on average, and a compound carries its elements' errors in proportion.", "The states at the Fermi level are averaged over about 0.1 eV.", "A label such as Sc1 counts that element's sites, in the structure's order.", "The formation energy is relative to hcp Sc (ferromagnetic in r²SCAN, unlike the real metal; the moments lower that metal by about 40 meV per Sc atom), fcc Pt, tetragonal In and diamond Ge.", "Our list of phases has no other structure of this formula, so none was compared."], "structure": {"cell": {"a": 7.279, "b": 3.449, "c": 11.194}, "sites": [["Sc", "2a", 0, 0, 0], ["Sc", "2b", 0.5, 0, 0.0556], ["Pt", "4c", 0.2134, 0, 0.6452], ["Pt", "4c", 0.3079, 0, 0.4027], ["In", "2a", 0, 0, 0.2731], ["Ge", "2b", 0.5, 0, 0.7812]], "relaxed_in": "r²SCAN", "before_relaxation": {"source": "a guess, made by putting other elements into a known structure and scaling its cell", "space_group": "Amm2", "cell": {"a": 7.381, "b": 3.614, "c": 10.727}, "sites": [["Sc", "2a", 0, 0, 0], ["Sc", "2b", 0.5, 0, 0.0746], ["Pt", "4c", 0.2028, 0, 0.6659], ["Pt", "4c", 0.2989, 0, 0.4091], ["In", "2a", 0, 0, 0.2789], ["Ge", "2b", 0.5, 0, 0.7959]]}}, "values": {"formation_energy_eV_per_atom": -0.976, "energy_above_hull_meV_per_atom": 77, "cohesive_energy_eV_per_atom": 5.61, "band_gap_eV": 0.0, "states_at_fermi_level_per_eV_per_atom": 0.32, "unenhanced_sommerfeld_coefficient_mJ_per_K2_per_mol_of_atoms": 0.76, "density_g_per_cm3": 12.5, "volume_Å3_per_atom": 17.57, "magnetic_order": "none", "formation_energy_with_spin_orbit_eV_per_atom": -0.946, "band_gap_with_spin_orbit_eV": 0.0, "states_at_fermi_level_with_spin_orbit_per_eV_per_atom": 0.3, "dimensions_of_bonding": 3, "is_polar": true, "nearest_neighbours_Å": {"Pt–Ge": 2.58, "Pt–In": 2.67, "Sc–Pt": 2.8}, "neighbours": {"Sc1": "8 Pt (4 at 2.83 and 4 at 3.03 Å), 3 In (1 at 3.06 and 2 at 3.07 Å) and 4 Sc (2 at 3.45 and 2 at 3.69 Å)", "Sc2": "8 Pt (4 at 2.80 and 4 at 2.89 Å), 3 Ge (2 at 3.06 and 1 at 3.07 Å) and 4 Sc (2 at 3.45 and 2 at 3.69 Å)", "Pt1": "1 Ge at 2.58 Å, 2 In at 2.73 Å, 2 Pt at 2.80 and 3.11 Å and 4 Sc (2 at 2.83 and 2 at 2.89 Å)", "Pt2": "2 Ge at 2.60 Å, 1 In at 2.67 Å, 2 Pt at 2.80 Å and 4 Sc (2 at 2.80 and 2 at 3.03 Å)", "In": "6 Pt (2 at 2.67 and 4 at 2.73 Å) and 3 Sc (1 at 3.06 and 2 at 3.07 Å)", "Ge": "6 Pt (2 at 2.58 and 4 at 2.60 Å) and 3 Sc (2 at 3.06 and 1 at 3.07 Å)"}, "shortest_distances_of_other_pairs_Å": {"In–In": 3.45, "Ge–Ge": 3.45}, "lowest_mixture_of_other_formulas": [{"formula": "ScPtGe", "space_group": "Pnma", "share_of_atoms": 0.375, "formation_energy_eV_per_atom": -1.149, "structure_is_from": "the Materials Project"}, {"formula": "ScPt3", "space_group": "Pm-3m", "share_of_atoms": 0.25, "formation_energy_eV_per_atom": -1.119, "structure_is_from": "the Materials Project"}, {"formula": "PtIn2", "space_group": "Fm-3m", "share_of_atoms": 0.188, "formation_energy_eV_per_atom": -0.608, "structure_is_from": "the Materials Project"}, {"formula": "ScPt2", "space_group": "I4_1/amd", "share_of_atoms": 0.188, "formation_energy_eV_per_atom": -1.218, "structure_is_from": "Alexandria"}], "energy_above_that_mixture_meV_per_atom": 77}, "notes_on_the_results": {"notes": ["DFT reaches this structure both by itself and after a learned potential has taken the relaxation's first steps. No distortion of lower symmetry was looked for, except any that an order of spins or orbitals brings, so the crystal may be unstable against one.", "No lower state came from starting with parallel spins."]}, "run_times": {"relaxation_and_ground_state": ["The learned potential PET-MAD, first guess at the structure, which DFT may not use (8 atoms): 12 s on 4 vCPUs (AMD EPYC).", "Our DFT code, r²SCAN single point, 6 runs (8 atoms): from 13 s (81 k-points, spin-polarised) to 36 s (750 k-points) on 4 vCPUs (AMD EPYC), summing to 2.1 min.", "Our DFT code, r²SCAN relaxation, 2 runs (8 atoms): 12 s (750 k-points, 4 steps) and 14 s (288 k-points, 6 steps) on 16 vCPUs (AMD EPYC).", "Our DFT code, r²SCAN relaxation (8 atoms, 96 k-points, 6 steps): 23 s on 4 vCPUs (AMD EPYC).", "Our DFT code, r²SCAN single point with band energies (8 atoms, 400 k-points, bands at 286 k-points): 17 s on 16 vCPUs (AMD EPYC).", "Our DFT code, r²SCAN single point with density of states (8 atoms, 144 k-points, 1,152-point k-mesh for the density of states): 30 s on 4 vCPUs (AMD EPYC).", "Our DFT code, r²SCAN+SOC single point with density of states (8 atoms, 144 k-points, 1,152-point k-mesh for the density of states): 25 s on 16 vCPUs (AMD EPYC).", "Together these used 31 vCPU-minutes."]}}